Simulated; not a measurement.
{"formula": "Rb2IBr8", "space_group": "P-1", "property": "band gap", "method": {"name": "HSE06, without phonons or spin–orbit coupling, but for the values that name the coupling", "program": "dft", "known_error": "We have no test on such magnets, and in our tests on 44 magnetic insulators of 3d metals HSE06 missed the measured gap by 0.7 eV on average."}, "notes": ["Whether the gap is direct is judged in the zone of the magnetic cell, which is twice as large as the crystal's primitive cell and folds its bands.", "That is with the moments along c, and is only an estimate, since a magnet's band edges may be other states in the two methods.", "The remaining notes are on the crystal's structure and ground state.", "r²SCAN+rVV10 can choose the wrong magnetic order, or give one to a crystal that really has none."], "caution": "The crystal's structure or ground state is in some doubt; see the notes after the results.", "values": {"band_gap_eV": 0.72, "gap_type": "indirect", "least_direct_gap_eV": 0.76, "band_gap_with_spin_orbit_eV": 0.67, "sizes_of_the_largest_moments_within_atomic_spheres_μB": {"I": 0.24, "Br": 0.11}}, "structure": {"cell": {"a": 6.1, "b": 8.2, "c": 7.892, "alpha": 86.03, "beta": 84.63, "gamma": 92.72}, "sites": [["Rb", "2i", 0.2229, 0.3941, 0.733], ["I", "1a", 0, 0, 0], ["Br", "2i", 0.2443, 0.7415, -0.0284], ["Br", "2i", 0.2665, 0.0732, 0.357], ["Br", "2i", 0.2621, 0.3821, 0.2828], ["Br", "2i", 0.2731, 0.7679, 0.4276]], "relaxed_in": "r²SCAN+rVV10", "starting_structure": "a calculated one from the Alexandria database"}, "ground_state": {"method": "r²SCAN+rVV10", "program": "dft", "energy_above_hull_meV_per_atom": 78, "band_gap_eV": 0.27, "band_gap_with_spin_orbit_eV": 0.22, "magnetic_order": "antiferromagnetic"}, "notes_on_the_results": {"notes": ["The gap with spin–orbit coupling is HSE06's, less the 0.05 eV that the coupling takes from the gap in r²SCAN+rVV10 on this structure.", "The coupling changes the ground state's gap by at most a third, and on average narrows its direct gaps by under a third of the least one, so the bands are taken not to be inverted by it.", "The remaining notes are on the crystal's structure and ground state.", "The crystal's relaxation moved far from the starting structure."]}, "run_times": {"this_property": ["HSE06 single point with band energies, 5 runs (22 atoms, 12 k-points, spin-polarised): from 59 s (bands at 4 k-points) to 87 s (bands at 15 k-points) on 32 vCPUs (Intel Xeon), summing to 6.2 min."]}}